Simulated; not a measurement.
{"material": "amorphous B₀.₅Mg₀.₅O₀.₉₁N₀.₂₃ on 4H-SiC", "family": "amorphous insulators on GaN and silicon carbide", "design": {"channel": "4H-SiC", "host": "B", "guest": "Mg", "share": 0.5, "nitrogen": 0.2}, "what": "one cell of amorphous B₀.₅Mg₀.₅O₀.₉₁N₀.₂₃", "formula": "Mg32B32N14O59", "method": "Quenched from the melt with the learned potential PET-MAD, which also gave the vibrations, and relaxed with its cell in r²SCAN (our DFT code). The gap with vibrations is from one snapshot, so its difference from the gap at rest is noisy. A gap is at Γ. It passes over one filled level for every 20 anions, and up to as many empty ones that are spread over fewer than ten atoms. The optical permittivity is from r²SCAN in VASP.", "check_against_measurements": {"summary": "Barriers for holes were compared with 18 photoemission values from three groups, mostly of simple oxides on GaN. A change of insulator within one group's values was 0.63 eV off, against 1.03 eV for predicting no change, but among the metal oxides alone it was hardly better than predicting no change. Barriers for electrons failed the same check (1.6 eV off, no better than no change), and oxynitrides, the interface's own dipole and the other properties are unchecked.", "properties": {"barrier for holes": {"bar": "missed, with an error in a change of 0.63 eV, where 0.5 was allowed and predicting no change gives 1.03", "least_change_taken_as_resolved": "0.65 eV"}}, "failed": {"barrier for electrons": "an error in a change of 1.63 eV, against a bar of 0.50 and 1.60 for predicting no change"}}, "known_limit": "Against 12 measured cases on GaN and SiC, ten of this method's conduction edges were within about 0.8 eV, as often high as low. MgO's was about 3 eV too low, and that of an oxide of Al and Ti 1.5 eV too high. So a change in the barrier for electrons between insulators was no better than predicting none.", "caveats": ["By our own rule, a cell is partly crystallised if its cations' strongest Bragg peak is over half a perfect crystal's. Glassy ones have 0.15 to 0.4 of it, and some lie between.", "The hybrid's gaps of these glasses can miss those of real films by about 2 eV either way. Silica's is 9.9 eV against a measured 8.9 (Afanas'ev and Stesmans, 2000), and MgO's barriers on GaN are 2.3 eV for holes and 0.1 for electrons, against a measured 1.2 and 2.8 (Supardan and colleagues, 2019)."], "quench_ps": 14.4, "partly_crystallised": false, "density_g_cm3": 2.271, "optical_permittivity_zz": 2.498, "gap_ev": {"r2scan": 4.1, "hse06": 5.083, "dielectric_dependent_pbe0": 7.099, "dielectric_dependent_pbe0_with_vibrations": 6.951}, "cations": {"B": {"anions_around": 2.812, "median_bond_angstrom": 1.384}, "Mg": {"anions_around": 4.875, "median_bond_angstrom": 2.048}}, "largest_force_left_ev_angstrom": 0.339, "structure_from_learned_potential": {"lattice_angstrom": [[11.811, 0.0, 0.0], [0.0, 11.811, 0.0], [0.0, 0.0, 11.811]], "sites_fractional": [["O", 0.8299, 0.0315, 0.6022], ["B", 0.0894, 0.1586, 0.5042], ["O", 0.815, 0.8799, 0.1704], ["O", 0.1227, 0.5039, 0.9328], ["Mg", 0.3162, 0.997, 0.0907], ["B", 0.8985, 0.41, 0.6556], ["Mg", 0.9435, 0.0595, 0.7139], ["B", 0.2444, 0.5028, 0.312], ["B", 0.8908, 0.5554, 0.0236], ["O", 0.2653, 0.0908, 0.2197], ["N", 0.2319, 0.9342, 0.7578], ["O", 0.6776, 0.8098, 0.8725], ["O", 0.3689, 0.2389, 0.4585], ["B", 0.2589, 0.8721, 0.8643], ["O", 0.9071, 0.9299, 0.4461], ["O", 0.4985, 0.6179, 0.6933], ["N", 0.4015, 0.8674, 0.644], ["O", 0.8035, 0.8348, 0.5937], ["B", 0.9232, 0.6709, 0.8591], ["O", 0.7405, 0.6296, 0.4742], ["O", 0.3664, 0.7926, 0.3445], ["B", 0.2338, 0.568, 0.6132], ["B", 0.6716, 0.3694, 0.2539], ["O", 0.9271, 0.2496, 0.0534], ["Mg", 0.4096, 0.3746, 0.3447], ["O", 0.9719, 0.7353, 0.3197], ["O", 0.9021, 0.5626, 0.9034], ["O", 0.2574, 0.6853, 0.6161], ["O", 0.4898, 0.4244, 0.8541], ["B", 0.7055, 0.9298, 0.1802], ["O", 0.3221, 0.7774, 0.8732], ["O", 0.0616, 0.1123, 0.6116], ["Mg", 0.8297, 0.7678, 0.4048], ["Mg", 0.0978, 0.264, 0.6952], ["O", 0.6331, 0.8682, 0.1092], ["B", 0.921, 0.9389, 0.1735], ["Mg", 0.6974, 0.9567, 0.6648], ["O", 0.4678, 0.9538, 0.0251], ["Mg", 0.0884, 0.2918, 0.3253], ["O", 0.7033, 0.3064, 0.1618], ["Mg", 0.692, 0.4178, 0.033], ["Mg", 0.7775, 0.8301, 0.0026], ["B", 0.0998, 0.5772, 0.0187], ["Mg", 0.836, 0.6576, 0.6165], ["O", 0.1573, 0.5704, 0.2918], ["Mg", 0.0155, 0.8931, 0.9671], ["O", 0.5164, 0.4117, 0.0479], ["O", 0.619, 0.4676, 0.654], ["B", 0.8222, 0.0698, 0.933], ["B", 0.3521, 0.8211, 0.2343], ["N", 0.7018, 0.6405, 0.7376], ["N", 0.3432, 0.322, 0.9688], ["O", 0.5933, 0.1901, 0.8722], ["O", 0.5448, 0.6092, 0.4387], ["N", 0.578, 0.9302, 0.5425], ["Mg", 0.2908, 0.7993, 0.4885], ["O", 0.4215, 0.3029, 0.1953], ["B", 0.0245, 0.2698, 0.0977], ["O", 0.0965, 0.2313, 0.8654], ["Mg", 0.1748, 0.0841, 0.876], ["O", 0.9692, 0.6921, 0.5126], ["B", 0.6904, 0.2148, 0.925], ["O", 0.8621, 0.972, 0.9733], ["B", 0.4453, 0.3885, 0.9488], ["Mg", 0.2916, 0.7618, 0.042], ["Mg", 0.3242, 0.0993, 0.3781], ["Mg", 0.172, 0.3493, 0.9617], ["N", 0.4672, 0.2486, 0.6454], ["O", 0.8455, 0.4678, 0.5829], ["B", 0.6407, 0.6734, 0.4359], ["O", 0.0189, 0.89, 0.1368], ["N", 0.1023, 0.0924, 0.4024], ["O", 0.5527, 0.9765, 0.7375], ["B", 0.6866, 0.7272, 0.8058], ["B", 0.5797, 0.0499, 0.284], ["O", 0.7402, 0.1291, 0.997], ["N", 0.735, 0.3796, 0.3559], ["B", 0.3652, 0.2334, 0.7057], ["Mg", 0.695, 0.4623, 0.4988], ["N", 0.9575, 0.3616, 0.7361], ["Mg", 0.2864, 0.2331, 0.1353], ["O", 0.2072, 0.912, 0.963], ["Mg", 0.4696, 0.5134, 0.5618], ["O", 0.3587, 0.5304, 0.2999], ["Mg", 0.0357, 0.5095, 0.7886], ["Mg", 0.3834, 0.7232, 0.7277], ["B", 0.456, 0.2808, 0.5302], ["B", 0.5103, 0.8696, 0.0946], ["B", 0.4975, 0.3767, 0.1576], ["N", 0.6465, 0.787, 0.3848], ["O", 0.917, 0.7614, 0.9284], ["O", 0.3066, 0.495, 0.5633], ["O", 0.1265, 0.7959, 0.4415], ["Mg", 0.5738, 0.328, 0.7561], ["O", 0.2532, 0.9626, 0.5485], ["O", 0.9608, 0.666, 0.7498], ["O", 0.5678, 0.4281, 0.2401], ["O", 0.255, 0.8678, 0.189], ["O", 0.5124, 0.3712, 0.4791], ["O", 0.0456, 0.9832, 0.8251], ["B", 0.8512, 0.9298, 0.5477], ["B", 0.3403, 0.213, 0.922], ["O", 0.8526, 0.1207, 0.8341], ["B", 0.8303, 0.3177, 0.3454], ["Mg", 0.4607, 0.6594, 0.2996], ["Mg", 0.9255, 0.0861, 0.3748], ["B", 0.5047, 0.9266, 0.6407], ["Mg", 0.0712, 0.6737, 0.2057], ["O", 0.9258, 0.0454, 0.2144], ["Mg", 0.0905, 0.9504, 0.5083], ["O", 0.3703, 0.1703, 0.8148], ["Mg", 0.5026, 0.0508, 0.874], ["N", 0.6828, 0.031, 0.2402], ["O", 0.261, 0.2701, 0.6759], ["N", 0.9138, 0.2499, 0.3213], ["O", 0.0976, 0.2757, 0.5064], ["O", 0.7924, 0.5389, 0.071], ["O", 0.2952, 0.1266, 0.9884], ["O", 0.9946, 0.5702, 0.0798], ["N", 0.4411, 0.7857, 0.1519], ["O", 0.1334, 0.5395, 0.6607], ["B", 0.1083, 0.9288, 0.7429], ["B", 0.6058, 0.8615, 0.4602], ["B", 0.0278, 0.7365, 0.4217], ["O", 0.165, 0.6617, 0.0581], ["Mg", 0.9166, 0.2713, 0.879], ["Mg", 0.2456, 0.3458, 0.5195], ["O", 0.0558, 0.8765, 0.6575], ["Mg", 0.0804, 0.709, 0.6334], ["O", 0.23, 0.3886, 0.3507], ["N", 0.1254, 0.2961, 0.1338], ["O", 0.7428, 0.3169, 0.91], ["O", 0.4839, 0.0649, 0.3256], ["B", 0.2987, 0.9274, 0.6493], ["Mg", 0.81, 0.1741, 0.1648], ["B", 0.6049, 0.5741, 0.7013], ["Mg", 0.1276, 0.9974, 0.2465]]}, "structure_after_r2scan": {"lattice_angstrom": [[12.038, -0.833, 0.262], [-0.833, 12.262, 0.322], [0.262, 0.322, 11.282]], "sites_fractional": [["O", 0.8401, 0.009, 0.5814], ["B", 0.0823, 0.1659, 0.5394], ["O", 0.8166, 0.9498, 0.0997], ["O", 0.162, 0.4909, 0.9446], ["Mg", 0.2882, 0.9822, 0.087], ["B", 0.887, 0.4427, 0.6861], ["Mg", 0.9422, 0.0156, 0.7205], ["B", 0.2553, 0.5297, 0.3533], ["B", 0.9322, 0.5381, 0.0442], ["O", 0.2562, 0.0741, 0.2246], ["N", 0.2287, 0.9056, 0.7379], ["O", 0.6628, 0.7818, 0.8519], ["O", 0.3637, 0.2302, 0.4331], ["B", 0.2603, 0.8496, 0.8471], ["O", 0.923, 0.9051, 0.4423], ["O", 0.5137, 0.6291, 0.6881], ["N", 0.391, 0.8644, 0.6011], ["O", 0.8038, 0.8162, 0.6098], ["B", 0.9346, 0.696, 0.8792], ["O", 0.7499, 0.6302, 0.4559], ["O", 0.3914, 0.7896, 0.3337], ["B", 0.2286, 0.5738, 0.6603], ["B", 0.6576, 0.3446, 0.2779], ["O", 0.9279, 0.2529, 0.0832], ["Mg", 0.3647, 0.3798, 0.3467], ["O", 0.0139, 0.7381, 0.3128], ["O", 0.972, 0.6063, 0.9396], ["O", 0.3195, 0.6214, 0.5873], ["O", 0.4906, 0.4228, 0.8467], ["B", 0.7036, 0.9671, 0.1287], ["O", 0.3358, 0.7762, 0.8517], ["O", 0.0686, 0.1213, 0.6561], ["Mg", 0.8601, 0.7589, 0.3841], ["Mg", 0.0138, 0.2665, 0.7071], ["O", 0.6339, 0.8999, 0.0605], ["B", 0.9157, 0.9922, 0.1565], ["Mg", 0.6986, 0.9158, 0.6823], ["O", 0.4591, 0.9668, 0.0109], ["Mg", 0.0724, 0.2979, 0.3638], ["O", 0.699, 0.2914, 0.1871], ["Mg", 0.7069, 0.3948, 0.0446], ["Mg", 0.7718, 0.8573, 0.9554], ["B", 0.1311, 0.5399, 0.0437], ["Mg", 0.8308, 0.6574, 0.6282], ["O", 0.2025, 0.6188, 0.3685], ["Mg", 0.0475, 0.8874, 0.9823], ["O", 0.5313, 0.3787, 0.0462], ["O", 0.5935, 0.4762, 0.6271], ["B", 0.7986, 0.0797, 0.8453], ["B", 0.3702, 0.8102, 0.2192], ["N", 0.6989, 0.6023, 0.7586], ["N", 0.3511, 0.2911, 0.9629], ["O", 0.5963, 0.2203, 0.8309], ["O", 0.5567, 0.6147, 0.4139], ["N", 0.5964, 0.8954, 0.5303], ["Mg", 0.2909, 0.7504, 0.4703], ["O", 0.3846, 0.3203, 0.195], ["B", 0.0245, 0.2587, 0.1293], ["O", 0.0827, 0.2628, 0.8652], ["Mg", 0.151, 0.1363, 0.8232], ["O", 0.9653, 0.69, 0.5153], ["B", 0.6882, 0.2166, 0.8914], ["O", 0.8008, 0.9709, 0.8233], ["B", 0.4559, 0.3647, 0.9457], ["Mg", 0.3068, 0.748, 0.0258], ["Mg", 0.3357, 0.0825, 0.3792], ["Mg", 0.2228, 0.3687, 0.8598], ["N", 0.4536, 0.2307, 0.6285], ["O", 0.832, 0.4837, 0.6054], ["B", 0.6599, 0.675, 0.413], ["O", 0.0166, 0.9664, 0.1207], ["N", 0.0797, 0.1126, 0.4315], ["O", 0.5457, 0.9642, 0.7141], ["B", 0.6779, 0.6921, 0.8092], ["B", 0.5769, 0.0538, 0.2582], ["O", 0.7089, 0.1049, 0.9126], ["N", 0.7105, 0.3551, 0.3893], ["B", 0.367, 0.207, 0.7148], ["Mg", 0.7076, 0.4747, 0.4989], ["N", 0.9498, 0.4043, 0.765], ["Mg", 0.2683, 0.2222, 0.1256], ["O", 0.2063, 0.8621, 0.9571], ["Mg", 0.4557, 0.5428, 0.5497], ["O", 0.3651, 0.5406, 0.3074], ["Mg", 0.0649, 0.5298, 0.8139], ["Mg", 0.4032, 0.7265, 0.7092], ["B", 0.4102, 0.2801, 0.5271], ["B", 0.5106, 0.8855, 0.0648], ["B", 0.4896, 0.3601, 0.1636], ["N", 0.6846, 0.7878, 0.3611], ["O", 0.9112, 0.7838, 0.9415], ["O", 0.2134, 0.4646, 0.699], ["O", 0.1385, 0.7979, 0.47], ["Mg", 0.55, 0.3369, 0.7268], ["O", 0.2649, 0.9905, 0.5322], ["O", 0.9409, 0.6898, 0.7602], ["O", 0.5603, 0.3932, 0.2557], ["O", 0.2671, 0.8318, 0.1815], ["O", 0.395, 0.3937, 0.5212], ["O", 0.0677, 0.983, 0.8372], ["B", 0.8574, 0.9052, 0.5448], ["B", 0.3311, 0.1834, 0.9244], ["O", 0.883, 0.156, 0.799], ["B", 0.8024, 0.3015, 0.3897], ["Mg", 0.4776, 0.6725, 0.2795], ["Mg", 0.9061, 0.0796, 0.4206], ["B", 0.5058, 0.9141, 0.6113], ["Mg", 0.1485, 0.6963, 0.2354], ["O", 0.9097, 0.063, 0.2433], ["Mg", 0.1035, 0.9556, 0.4931], ["O", 0.3833, 0.1424, 0.8235], ["Mg", 0.5181, 0.0589, 0.8449], ["N", 0.6775, 0.0457, 0.207], ["O", 0.2645, 0.2454, 0.7171], ["N", 0.8845, 0.2436, 0.374], ["O", 0.0828, 0.2823, 0.5419], ["O", 0.8247, 0.5096, 0.0705], ["O", 0.246, 0.1098, 0.9797], ["O", 0.0227, 0.5046, 0.1004], ["N", 0.455, 0.7873, 0.1288], ["O", 0.1554, 0.6394, 0.7018], ["B", 0.1156, 0.9335, 0.7438], ["B", 0.6336, 0.8467, 0.4396], ["B", 0.0429, 0.7365, 0.4292], ["O", 0.1927, 0.6279, 0.0892], ["Mg", 0.9239, 0.2881, 0.9111], ["Mg", 0.2309, 0.3632, 0.5709], ["O", 0.0439, 0.9025, 0.6575], ["Mg", 0.0639, 0.7445, 0.6416], ["O", 0.2078, 0.4212, 0.3888], ["N", 0.1137, 0.253, 0.189], ["O", 0.7582, 0.2999, 0.9299], ["O", 0.4856, 0.062, 0.3095], ["B", 0.2984, 0.9245, 0.6212], ["Mg", 0.8083, 0.1855, 0.2091], ["B", 0.5981, 0.5661, 0.6982], ["Mg", 0.0949, 0.0848, 0.2497]]}, "run_times": ["r²SCAN and HSE06 on the channel's crystal in our DFT code (8 atoms): 8 s on 16 vCPUs (Intel Xeon).", "melt, quench and vibrations of the glass with PET-MAD, 6 runs (137 atoms): 1,331 to 2,767 s each on 4 vCPUs (AMD EPYC, Intel Xeon).", "r²SCAN relaxation of the glass in our DFT code, 6 runs (137 atoms): 206 to 700 s each on 16 vCPUs (AMD EPYC, Intel Xeon).", "levels of the glass in our DFT code, once with HSE06 and twice with dielectric-dependent PBE0, 6 runs (137 atoms): 286 to 802 s each on 16 vCPUs (AMD EPYC, Intel Xeon).", "melt and quench of the insulator on the channel with PET-MAD, 10 runs (307 atoms): 1,260 to 2,042 s each on 16 vCPUs (AMD EPYC).", "r²SCAN relaxation of the stack in our DFT code, 10 runs (403 atoms): 172 to 356 s each on 16 vCPUs (AMD EPYC, Intel Xeon)."]}